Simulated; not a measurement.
{"formula": "Hf4Ni3As8", "space_group": "P-4m2", "property": "relaxed structure and formation energy", "method": {"name": "r²SCAN", "program": "dft", "known_error": "On compounds other than oxides and halides in our tests, it missed measured formation enthalpies by 0.06 eV per atom and volumes by 1.6% on average. Its competing phases and elements may have used any of our builds. Put on one zero, their energies agreed within 0.13 meV per atom in nine of ten, but about one magnetic run in fifty ended in another state."}, "notes": ["A learned potential took the relaxation's first steps, and DFT finished it. No distortion of lower symmetry was looked for, except any that an order of spins or orbitals brings, so the crystal may be unstable against one.", "The values with spin–orbit coupling rest on a further run, with no atom moved. All the others leave it out.", "The hull is built from a list of measured and predicted phases of these elements, in the same method. Most of those were relaxed by a learned potential and then loosely by DFT, which in a few left the potential's cell as it was.", "In our tests the cohesive energies of 22 transition metals missed by 0.4 eV per atom on average, and a compound carries its elements' errors in proportion.", "The states at the Fermi level are averaged over about 0.1 eV.", "A label such as Hf1 counts that element's sites, in the structure's order.", "The formation energy is relative to hcp Hf, ferromagnetic fcc Ni and black As (not its usual form).", "Our list of phases has no other structure of this formula, so none was compared.", "The relaxed crystal is itself among the listed phases, one from the Materials Project."], "structure": {"cell": {"a": 3.806, "c": 17.314}, "sites": [["Hf", "2g", 0, 0.5, 0.1328], ["Hf", "2g", 0, 0.5, 0.6231], ["Ni", "1a", 0, 0, 0], ["Ni", "1b", 0.5, 0.5, 0], ["Ni", "1c", 0.5, 0.5, 0.5], ["As", "2e", 0, 0, 0.2549], ["As", "2f", 0.5, 0.5, 0.2552], ["As", "2g", 0, 0.5, 0.4282], ["As", "2g", 0, 0.5, 0.918]], "relaxed_in": "r²SCAN", "before_relaxation": {"source": "a calculated one from the Materials Project", "space_group": "P-4m2", "cell": {"a": 3.833, "c": 17.436}, "sites": [["Hf", "2g", 0, 0.5, 0.13], ["Hf", "2g", 0, 0.5, 0.6273], ["Ni", "1a", 0, 0, 0], ["Ni", "1b", 0.5, 0.5, 0], ["Ni", "1c", 0.5, 0.5, 0.5], ["As", "2e", 0, 0, 0.251], ["As", "2f", 0.5, 0.5, 0.2509], ["As", "2g", 0, 0.5, 0.4261], ["As", "2g", 0, 0.5, 0.9175]]}}, "values": {"formation_energy_eV_per_atom": -0.726, "energy_above_hull_meV_per_atom": 36, "cohesive_energy_eV_per_atom": 4.88, "band_gap_eV": 0.0, "states_at_fermi_level_per_eV_per_atom": 0.26, "unenhanced_sommerfeld_coefficient_mJ_per_K2_per_mol_of_atoms": 0.62, "density_g_per_cm3": 9.86, "volume_Å3_per_atom": 16.72, "magnetic_order": "none", "formation_energy_with_spin_orbit_eV_per_atom": -0.723, "band_gap_with_spin_orbit_eV": 0.0, "states_at_fermi_level_with_spin_orbit_per_eV_per_atom": 0.27, "dimensions_of_bonding": 3, "is_polar": false, "nearest_neighbours_Å": {"Ni–As": 2.27, "As–As": 2.69, "Hf–As": 2.83}, "neighbours": {"Hf1": "8 As (4 at 2.83, 2 at 2.84 and 2 at 2.85 Å) and 4 Ni at 2.98 Å [1 more As at 3.72 Å]", "Hf2": "8 As (4 at 2.83 and 4 at 2.84 Å) and 2 Ni at 2.86 Å [1 more As at 3.37 Å]", "Ni1 and Ni2": "4 As at 2.37 Å, 4 Ni at 2.69 Å and 4 Hf at 2.98 Å [NiAs₄ tetrahedron]", "Ni3": "4 As at 2.27 Å and 4 Hf at 2.86 Å [NiAs₄ tetrahedron, angles 107 to 114°]", "As1 and As2": "4 As at 2.69 Å and 4 Hf at 2.84 to 2.85 Å", "As3": "2 Ni at 2.27 Å (114° apart) and 4 Hf at 2.83 Å", "As4": "4 Ni at 2.37 Å and 4 Hf at 2.83 Å"}, "shortest_distances_of_other_pairs_Å": {"Hf–Hf": 3.81}, "lowest_mixture_of_other_formulas": [{"formula": "Hf3Ni3As4", "space_group": "I-43d", "share_of_atoms": 0.5, "formation_energy_eV_per_atom": -0.851, "structure_is_from": "Alexandria"}, {"formula": "HfAs2", "space_group": "Pnma", "share_of_atoms": 0.35, "formation_energy_eV_per_atom": -0.842, "structure_is_from": "the Materials Project"}, {"formula": "NiAs2", "space_group": "Pnnm", "share_of_atoms": 0.15, "formation_energy_eV_per_atom": -0.28, "structure_is_from": "the Materials Project"}], "energy_above_that_mixture_meV_per_atom": 36}, "notes_on_the_results": {"notes": ["Through its 8 As, Hf1 shares faces with 4 Hf, edges with 4 Hf and 4 Ni, and corners with 4 Hf and 8 Ni. Through its 8 As, Hf2 shares faces with 4 Hf, edges with 4 Hf and 2 Ni, and corners with 4 Hf and 4 Ni. Through their 4 As, Ni1 and Ni2 each share edges with 4 Hf and 4 Ni, and corners with 8 Hf and 4 Ni (Ni–As–Ni 107°). Through its 4 As, Ni3 shares edges with 4 Hf, and corners with 8 Hf and 4 Ni (Ni–As–Ni 114°).", "No lower state came from starting with parallel or opposed spins.", "Its electrons could fill whole bands, but these overlap the next by at least 1.40 eV."]}, "run_times": {"relaxation_and_ground_state": ["The learned potential PET-OMat, first guess at the structure, which DFT may not use (15 atoms): 7 s on 4 vCPUs (Intel Xeon).", "r²SCAN single point, 9 runs (15 atoms): from 19 s (128 k-points, light settings) to 89 s (128 k-points, spin-polarised, light settings) on 4 vCPUs (Intel Xeon), summing to 8.4 min.", "r²SCAN single point, 3 runs (30 atoms, spin-polarised, light settings): from 34 s (81 k-points) to 2.4 min (98 k-points) on 16 vCPUs, summing to 4.0 min.", "r²SCAN relaxation, 2 runs (15 atoms, 5 steps): 33 s (196 k-points) and 35 s (324 k-points) on 16 vCPUs (Intel Xeon).", "r²SCAN single point with band energies (15 atoms, 200 k-points, bands at 111 k-points): 59 s on 16 vCPUs (Intel Xeon).", "r²SCAN single point with density of states (15 atoms, 98 k-points, 784-point k-mesh for the density of states): 27 s on 16 vCPUs (Intel Xeon).", "r²SCAN+SOC single point with density of states (15 atoms, 98 k-points, 784-point k-mesh for the density of states): 87 s on 16 vCPUs (Intel Xeon).", "Together these used 2.7 vCPU-hours."]}}